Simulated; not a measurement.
{"formula": "NpS2Cl2", "space_group": "C2/m", "property": "band gap", "method": {"name": "HSE06, without phonons or spin–orbit coupling", "program": "dft", "known_error": "We have no test on such magnets, and in our tests on four magnetic dioxides of actinides HSE06 missed the measured gap by 0.3 eV on average."}, "notes": ["Whether the gap is direct is judged in the zone of the magnetic cell, which is twice as large as the crystal's primitive cell and folds its bands.", "Spin–orbit coupling, which is left out, splits a partly filled f shell, and may change this gap markedly.", "The remaining notes are on the crystal's structure and ground state.", "A partly filled 5f shell has several states in r²SCAN, and a calculation can end in one that is up to 0.1 eV per atom above the lowest, with another gap and another ranking of the magnetic orders.", "The ground state's moments on neptunium are the spins alone, without the orbital moments that spin–orbit coupling brings. The real moments on neptunium, and their order, may be quite different, or they may vanish.", "r²SCAN puts the filled 5f levels of neptunium too high and the empty ones too low, so the real gap may be much wider than r²SCAN's, as it was by 1.5 to 2 eV in our tests of three dioxides.", "r²SCAN+rVV10 can choose the wrong magnetic order, or give one to a crystal that really has none."], "caution": "The crystal's structure or ground state is in some doubt; see the notes after the results.", "values": {"band_gap_eV": 1.94, "gap_type": "indirect", "least_direct_gap_eV": 1.97, "band_gap_with_spin_orbit_eV": null}, "structure": {"cell": {"a": 6.743, "b": 12.81, "c": 6.656, "beta": 113.45}, "sites": [["Np", "4g", 0, 0.1473, 0], ["S", "4i", 0.1297, 0, 0.3303], ["S", "4i", 0.3264, 0, 0.1623], ["Cl", "8j", 0.2351, 0.2002, 0.7565]], "relaxed_in": "r²SCAN+rVV10", "starting_structure": "a calculated one from the Alexandria database"}, "ground_state": {"method": "r²SCAN+rVV10", "program": "dft", "energy_above_hull_meV_per_atom": 58, "band_gap_eV": 0.98, "band_gap_with_spin_orbit_eV": 0.96, "magnetic_order": "antiferromagnetic"}, "notes_on_the_results": {"notes": ["HSE06 with spin–orbit coupling isn't set up here for magnets. The change that the coupling makes in r²SCAN+rVV10 would leave a gap of 1.92 eV, but what it does to this partly filled shell there needn't hold in HSE06.", "The remaining notes are on the crystal's structure and ground state.", "In its magnetic order, a distortion strains the crystal by up to 0.2% and shifts atoms by up to 0.04 Å, which is averaged out in the structure that is given."]}, "run_times": {"this_property": ["HSE06 single point with band energies, 2 runs (20 atoms, 18 k-points, bands at 6 k-points, spin-polarised): 15 to 22 min each on 32 vCPUs (AMD EPYC).", "PBEsol+U single point, 2 runs (20 atoms, 6 k-points, spin-polarised): 22 s to 1.9 min each on 4 vCPUs (AMD EPYC).", "PBEsol+U search for the lowest filling of the orbitals (20 atoms, 6 k-points, spin-polarised, light settings): 4.3 min on 4 vCPUs (AMD EPYC).", "Together these used 20 vCPU-hours."]}}